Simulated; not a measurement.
{"formula": "NaU2O2Br6", "space_group": "Immm", "property": "refractive index and optical absorption", "method": {"name": "r²SCAN+rVV10 by independent particles, moved to HSE06's gap, without excitons, local fields, phonons or spin–orbit coupling", "program": "dft", "known_error": "We have no test on magnets, and in our tests on 54 other crystals with direct gaps over 1.2 eV, it missed the refractive index measured below the gap by 3% on average."}, "notes": ["Spin–orbit coupling, which is left out, splits a partly filled f shell, and may change the gap and this spectrum markedly.", "The onsets share the error of HSE06's gap. We have no test on such magnets, and in our tests on four magnetic dioxides of actinides HSE06 missed the measured gap by 0.3 eV on average.", "The remaining notes are on the crystal's structure and ground state.", "A partly filled 5f shell has several states in r²SCAN, and a calculation can end in one that is up to 0.1 eV per atom above the lowest, with another gap and another ranking of the magnetic orders.", "The ground state's moments on uranium are the spins alone, without the orbital moments that spin–orbit coupling brings. The real moments on uranium, and their order, may be quite different, or they may vanish.", "r²SCAN puts the filled 5f levels of uranium too high and the empty ones too low, so the real gap may be much wider than r²SCAN's, as it was by 1.5 to 2 eV in our tests of three dioxides.", "r²SCAN+rVV10 can choose the wrong magnetic order, or give one to a crystal that really has none."], "caution": "Some of these results are doubtful; see the notes after them.", "structure": {"cell": {"a": 4.107, "b": 11.948, "c": 12.91}, "sites": [["Na", "2a", 0, 0, 0], ["U", "4h", 0, 0.1812, 0.5], ["O", "4g", 0, 0.3218, 0], ["Br", "4i", 0, 0, 0.3546], ["Br", "8l", 0, 0.3485, 0.3546]], "relaxed_in": "r²SCAN+rVV10", "starting_structure": "a calculated one, made by putting other elements into a structure from the Materials Project or the Crystallography Open Database and relaxing it with the learned potential PET-OMat"}, "values": {"refractive_index_at_long_wavelengths": 2.2, "electronic_permittivity": 4.99, "refractive_index_at_589_nm": 1.69, "refractive_index_at_589_nm_by_polarisation": {"along a": 1.98, "along b": 1.09, "along c": 2.0}, "birefringence_at_long_wavelengths": 0.844, "birefringence_at_589_nm": 0.918, "abbe_number": null, "onset_of_direct_absorption_at_1_per_μm_eV": 1.42, "onset_above_band_gap_eV": 0.0, "onset_of_direct_absorption_at_10_per_μm_eV": 1.42, "direct_absorption_at_589_nm_per_μm": 0.4, "efficiency_of_an_ideal_solar_cell_0.5_μm_thick_by_direct_absorption_percent": 11.4}, "ground_state": {"method": "r²SCAN+rVV10", "program": "dft", "energy_above_hull_meV_per_atom": 23, "magnetic_order": "antiferromagnetic"}, "notes_on_the_results": {"notes": ["Every transition is moved up by 0.93 eV, which makes the least direct gap 1.42 eV, as in HSE06. That is also its band gap, to within 0.02 eV.", "The transition across r²SCAN+rVV10's least direct gap is weak: its Kane energy 2|p|²/m is 0.12 eV, as a mean over polarisations (0.00 along a, 0.36 along b and 0.00 along c). No transition at that point up to 3.0 eV higher has a mean Kane energy of 1 eV. But absorption is strong just above that gap, so the transition across the least direct gap doesn't describe the edge.", "Some polarisation reaches 1 per μm at 1.42 eV, and each has done so by 2.30 eV. But they don't all reach it at once until 3.78 eV. By axis, it is first reached at 2.30 eV along a, 1.42 eV along b and 1.43 eV along c.", "Up to 8 eV, the mean ε₂, smoothed by 0.1 eV, has peaks of 10 at 1.5 eV, 2.9 at 4.7 eV and 4.1 at 7.1 eV.", "Light of 589 nm lies above the direct gap, so the index there is the real part of a complex one, which we haven't tested and which can change fast with the wavelength. The mean index rises by 0.6145 from 656 to 486 nm, for an Abbe number of 1.1, which doesn't count, since the crystal absorbs at or near those wavelengths.", "The mean indices, the absorption, its onsets and the efficiency are from n and k averaged over the three principal polarisations, whose permittivities are the eigenvalues of the complex tensor. The electronic permittivity is the mean of those eigenvalues in the static limit, and so needn't be the mean index squared. At 589 nm the three polarisations have indices of 1.09, 1.98 and 2.00, and coefficients 4πk/λ of 1.0, 0.09 and 0.10 per μm. Where the polarisations differ much, a real film or powder can be far from their mean, depending on its grains' size and orientation.", "Sunlight (AM1.5G) offers 32.4 mA/cm² above the band gap of 1.41 eV, of which a film 500 nm thick on a mirror, with no reflection at its front, absorbs 11.4. With only the radiative loss of a perfect absorber with that gap, a film's efficiency would be 11.4%. That is as uncertain as the absorption near the edge.", "At photon energies where a polarisation has a negative ε₁ and an ε₂ under 0.05, it reflects light and hardly absorbs it, so its k counts as zero in the absorption, the onsets and the efficiency. That holds for a uniform film, and for these smeared lines, which have no far tails. Lines with tails could absorb much of that light, and so could a film of very fine grains, unless all three ε₁ are negative. Counting that k would raise the efficiency from 11.4 to 22.6%. Part of the solar current comes from photon energies at which a polarisation has a negative ε₁, and a flat face would reflect over 90% of its light. Leaving those k out would lower the efficiency from 11.4 to 9.2%.", "The shift exceeds the gap that it corrects, so the strength of the absorption near the edge is uncertain. Where that absorption is strong, the index is uncertain too, even at long wavelengths. In a magnet one shift for all transitions is crude, and those within an ion's own shell, which colour many such crystals, are missing. Local fields would lower the index and the absorption most for light polarised perpendicular to its layers. In our tests on four layered semiconductors, that index less the one within the layers was 0.2 to 0.6 too high, so a large birefringence may be half the real one, and a small one many times too small or of the wrong sign. With uranium, spin–orbit coupling could lower the edge by anything from almost nothing to about 1.2 eV, and no value from this spectrum is corrected for that. If p, d or f levels of uranium form a band edge, spin–orbit coupling mixes them, which can brighten a weak or forbidden transition, though not one that parity forbids, and can shrink the spread between polarisations. r²SCAN+rVV10 misplaces the f levels of uranium, so the transitions from or to them are unreliable."]}, "run_times": {"this_property": ["HSE06 single point with band energies (22 atoms, 12 k-points, bands at 3 k-points, spin-polarised): 5.1 min on 16 vCPUs (AMD EPYC).", "HSE06 single point with band energies (22 atoms, 12 k-points, bands at 3 k-points, spin-polarised): 6.3 min on 32 vCPUs (Intel Xeon).", "PBEsol+U single point, 2 runs (22 atoms, 9 k-points, spin-polarised): 33 to 35 s each on 4 vCPUs.", "PBEsol+U search for the lowest filling of the orbitals (22 atoms, 9 k-points, spin-polarised, light settings): 5.5 min on 4 vCPUs (AMD EPYC).", "r²SCAN+rVV10 single point with independent-particle optics, 2 runs (22 atoms, 90 k-points, spin-polarised): 45 s (1 k-point for the optics, 77 empty bands) and 58 min (160 empty bands, k·p interpolation between the k-points) on 16 vCPUs.", "Together these used 21 vCPU-hours."]}}